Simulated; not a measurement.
{"formula": "CeCu2NpO2Se2", "space_group": "P4mm", "property": "magnetic ground state among collinear orders", "method": {"name": "r²SCAN", "program": "dft", "known_error": "On compounds of Ce, Yb and the actinides in our tests, it told rightly whether a magnet has a net moment or is an antiferromagnet in 29 of 41, and gave moments to 30 of 43 that have no magnetic order."}, "notes": ["The moments are spins alone, and a site's is that within a sphere whose radius is about 0.4 of its atom's shortest bond.", "r²SCAN leaves the 4f electron of trivalent Ce at the Fermi level, which can make an insulator a metal. A partly filled 4f shell has several states in r²SCAN, and a calculation can end in one that is up to 0.1 eV per atom above the lowest. r²SCAN binds monovalent Cu in oxides too weakly against divalent Cu and the metal, by about 0.1 eV for each Cu atom in our test against measurement. So it makes Cu₂O unstable against CuO and Cu, though the real one is stable.", "A partly filled 5f shell has several states in r²SCAN, and a calculation can end in one that is up to 0.1 eV per atom above the lowest, with another gap and another ranking of the magnetic orders.", "The moments on neptunium are the spins alone, without the orbital moment, which opposes the spin and is usually as large or larger. The real moments on neptunium, and their order, may be quite different, or they may vanish.", "r²SCAN puts the filled 5f levels of neptunium too high and the empty ones too low, so the real gap may be much wider than r²SCAN's.", "The moment on Ce is the spin alone, without the orbital moment, which opposes the spin and is usually larger."], "caution": "Some of these results are doubtful; see the notes after them.", "structure": {"cell": {"a": 3.991, "c": 8.762}, "sites": [["Ce", "1a", 0, 0, 0], ["Cu", "2c", 0.5, 0, 0.3629], ["Np", "1b", 0.5, 0.5, 0.7174], ["O", "2c", 0.5, 0, 0.859], ["Se", "1a", 0, 0, 0.5352], ["Se", "1b", 0.5, 0.5, 0.1908]], "relaxed_in": "r²SCAN", "starting_structure": "a calculated one from the Open Quantum Materials Database"}, "values": {"magnetic_order": "ferrimagnetic", "kind_of_order_is_decided_in_this_method": false, "net_moment_μB_per_formula_unit": 3.0, "magnetisation_T": 0.25, "site_moments_μB": {"Ce": -0.91, "Np": [3.35, 3.32]}, "list_of_orders_from_another_structure_or_filling": [{"order": "spins opposed in half of the Np–Np pairs at 3.96 Å, half of the Ce–Np pairs at 3.74 Å and half at 6.89 Å", "energy_meV_per_magnetic_atom": -267}, {"order": "spins opposed in all of the Np–Np pairs at 3.96 Å, half of the Ce–Np pairs at 3.74 Å and half at 6.89 Å", "energy_meV_per_magnetic_atom": -130}, {"order": "parallel spins", "energy_meV_per_magnetic_atom": 0}, {"order": "the ground state's order (spins opposed in none of the Np–Np pairs at 3.96 Å, all of the Ce–Np pairs at 3.74 Å and all at 6.89 Å)", "energy_meV_per_magnetic_atom": 37}]}, "ground_state": {"method": "r²SCAN", "program": "dft", "energy_above_hull_meV_per_atom": 66}, "notes_on_the_results": {"notes": ["By their coarse meshes of k-points, the list's energies can be several meV off.", "The magnetic order is undecided, since the states that were compared may fill their orbitals differently. The values are for the one that ends lowest. Spins are opposed in all of the Ce–Np pairs at 3.75 Å and in none of the Ce–Ce pairs at 3.99 Å.", "This is the lowest state, but for one that is told of below, found from ten collinear starts. The list's distances and energies, per Ce or Np atom, are from rougher runs with fewer k-points, on the structure to which parallel spins first relaxed. With the two compared states relaxed and with the full k-points, this state lies 33 meV per Ce or Np atom below parallel spins. The order that is lowest in the list ends 37 meV per Ce or Np atom above this one. The list leaves out further states, from +10.1 up. In the list, the states at 0 and +37 are metals.", "Parallel spins gain 202 meV per Ce or Np atom on leaving the crystal's symmetry, under which the electrons share a degenerate level's orbitals equally. That comes from filling some of those orbitals rather than others, together with the distortion, and mostly from the filling if the atoms hardly move. The comparison of the orders allows for it.", "Spin–orbit coupling, which the search of orders leaves out, splits an f shell's levels by itself, so the real crystal may gain nothing by distorting.", "An earlier run with moments ended about 11 meV per atom below the ground state that is given, in a state of the electrons that the final runs didn't find again. So the crystal's energy is probably too high by about that, and the differences between its magnetic orders are in doubt.", "In its magnetic order, a distortion shifts atoms by up to 0.01 Å, which is averaged out in the structure that is given. Before that averaging, half of Np has 4 O (1 at 2.33, 2 at 2.35 and 1 at 2.36 Å) and half has 4 O (1 at 2.33, 2 at 2.35 and 1 at 2.37 Å).", "The list is from before parallel spins gained 202 meV per Ce or Np atom, so its differences hold much of that gain, and aren't couplings of the spins.", "Its bands and formation energy have no values with spin–orbit coupling, since the further runs for that didn't find the crystal's magnetic state again.", "The sizes of their spin moments in μB with the coupling, and in brackets without it, are: Ce 0.89 (0.92), Np 3.19 (3.34), net 2.88 (4.00) per formula unit."]}}